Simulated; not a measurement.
{"material": "amorphous SiO₂/largely crystalline HfO₂ with an oxide layer of Sc, at 10.9×10¹⁴ cations/cm²", "family": "thinner and thicker dipole layers between amorphous silica and largely crystalline hafnia", "design": {"dopant": "Sc", "codopant": null, "share": 50, "cations": 12}, "added_cations_1e14_per_cm2": {"Sc": 10.88}, "method": "Learned potentials made this structure. NEP89 quenched the two films, and PET-MAD relaxed them, and then, with every mass set to 25 u, melted the middle of the stack at 5000 K, held it at 3200 K for 4.5 ps, cooled it to 1400 K in 9 ps and then to 100 K, and relaxed it. r²SCAN at 500 eV (PAW, Γ point, dipole correction) then relaxed it for up to 12 steps, towards 0.12 eV/Å. Atoms tagged 0 stayed where the potentials put them, and those tagged 2 moved as one body. The undoped stacks' and crystalline oxides' values were calculated beforehand in the DFT code, with the same PAW files. A threshold shift is the vacuum step of a blank, which is the same stack with a layer of HfO₂, less this stack's. The blank's layer has as many cations as this one. What HSE06 adds to the blank is taken from a blank with eight. No cell was tested for whether bonds still join the silica to the hafnia.", "check_against_measurements": "At this dose the method failed its check. With La, Al and Y, mean shifts from the blank were 0.37 V off, where predicting no shift gives 0.29, though the three came out in the measured order. From the stack with no layer, which wasn't the check's zero, they were 0.20 V off. The measured values were interpolated or scaled from other doses, and the other elements and quantities are unchecked at this one. Measured with Sc alone, in other stacks: −0.05 V for a whole film of its oxide, with fixed charge taken out (Adachi et al., ECS Transactions 11(4), 157, 2007).", "limits": "There is no silicon channel, gate metal or fixed charge, and the layer was put at the interface by hand. The potentials have no explicit long-range electrostatics. PET-MAD's energies favour large dipoles more than r²SCAN's do, so it probably exaggerates differences between layers. The slab's free faces can set its gap. The melt's height is fixed by an assumed volume for each oxide, which the added thickness mostly repeats.", "note": "This is one small glass. Its step scatters from glass to glass by 0.6 to 1.2 V, depending on the layer, so only the mean of many is a prediction. A state's shares are as the DFT code divides it among the atoms, and another division would give other shares.", "zero_of_the_shifts": "The blank only adds HfO₂ to HfO₂, which should shift nothing, yet its vacuum step lies 0.41 ± 0.05 V from that of the stack with no layer, for an unknown cause. So the zero of these shifts is unsure by about that much, and those from the blank were mostly more negative than the measured ones. This layer's mean shift is negative from the blank and positive from the stack with no layer, so the calculation doesn't show which way it moves a threshold.", "threshold_shift_of_all_cells_V": {"mean": -0.152, "standard_error": 0.078, "cells": 127, "mean_from_the_stack_with_no_layer": 0.263}, "r2SCAN": {"vacuum_step_hafnia_less_silica_eV": -2.196, "slab_gap_eV": 4.176, "highest_filled_state_shares": {"O": 0.95, "Si": 0.01, "Hf": 0.02, "Sc": 0.03}, "lowest_empty_state_shares": {"O": 0.27, "Si": 0.01, "Hf": 0.11, "Sc": 0.62}, "threshold_shift_V": -0.126, "largest_force_left_eV_per_angstrom": 0.053, "dopants": {"Sc": {"effective_coordination_number": 5.01, "oxygen_bond_angstrom": 2.087, "share_of_its_oxygens_on_Si": 0.51, "share_of_its_oxygens_on_Hf": 0.51}}, "Si_O_Si_bridges": 38, "oxygens_on_one_Si": 20, "O_O_bonds": 0}, "structure_from_the_learned_potentials": {"cell_angstrom": [10.5, 10.5, 30.0], "elements": "O O O O O Si Si O Si Si Si Si O O O O O O Si O O O Si O Si Si O Si Si O O O O O O Si O O O O Si O O O O Si Si Si O O O Si Si Si O O O O O O O Si O O O Si O O Si Si O O Hf Hf O Hf Hf O Hf O O O O O Hf O O O O Hf O O Hf Hf Hf Hf Hf O Hf O O Hf Hf O O O O O O O O Hf O O Hf O Hf O O O O O Hf O O Hf O O O O O Hf O O O O Hf O Hf O O O Hf O O Sc O O O Sc Sc Sc Sc O Sc O O O O O Sc O O O Sc Sc O O O Sc O Sc Sc O", "tags": "111000101010110100111100010011000101110011101011010100111101110001110000212121122211121111122121111122212111222222222221211111122122211121121222111111111111111111111111111111", "positions_angstrom": [[7.774, 0.35, 10.484], [1.145, 7.812, 9.729], [0.578, 8.782, 12.905], [3.056, 2.138, 5.432], [9.836, 2.84, 7.725], [6.588, 8.017, 8.682], [8.899, 5.854, 15.673], [6.633, 6.939, 7.478], [2.662, 8.232, 9.438], [5.746, 5.693, 6.99], [7.319, 0.459, 16.096], [9.728, 3.36, 6.171], [9.932, 9.551, 10.411], [4.896, 2.278, 12.567], [7.892, 8.933, 8.527], [2.948, 2.188, 10.715], [4.562, 0.267, 6.6], [6.863, 2.815, 7.665], [7.954, 6.772, 11.25], [0.98, 3.208, 12.1], [7.984, 2.315, 12.341], [6.855, 7.301, 10.133], [1.737, 2.535, 6.266], [1.404, 1.349, 7.342], [3.181, 6.99, 6.845], [0.445, 6.396, 10.091], [0.522, 5.616, 8.674], [4.098, 9.515, 7.466], [0.004, 9.918, 11.883], [3.656, 10.139, 13.061], [2.936, 9.624, 8.618], [5.341, 8.984, 8.355], [10.031, 4.957, 6.296], [1.145, 0.572, 11.887], [1.696, 6.51, 6.444], [1.409, 1.994, 11.126], [3.238, 8.526, 10.904], [5.42, 8.482, 12.053], [3.284, 7.019, 8.48], [5.412, 4.876, 8.351], [4.515, 1.901, 11.044], [0.492, 1.872, 9.81], [7.514, 5.354, 11.823], [1.871, 3.975, 7.034], [5.637, 4.556, 14.095], [6.883, 3.196, 6.07], [4.024, 4.297, 14.176], [1.618, 4.658, 12.529], [3.531, 8.483, 6.343], [1.112, 5.173, 13.954], [0.426, 2.668, 5.31], [4.258, 9.521, 11.666], [5.512, 3.273, 8.465], [0.095, 1.511, 8.298], [9.423, 6.673, 10.554], [8.1, 7.77, 12.628], [1.278, 5.648, 11.271], [7.641, 6.914, 15.705], [6.562, 4.777, 5.941], [6.416, 1.646, 15.438], [9.166, 10.438, 12.715], [8.721, 10.038, 9.403], [9.449, 0.382, 8.2], [4.343, 6.039, 6.265], [8.344, 2.953, 5.462], [7.836, 0.762, 12.091], [5.428, 2.761, 9.994], [4.724, 0.298, 10.772], [0.892, 5.282, 7.136], [4.426, 1.811, 6.223], [4.299, 2.592, 7.646], [5.72, 2.302, 5.375], [7.402, 1.82, 24.26], [0.397, 2.85, 20.67], [2.149, 0.676, 24.679], [0.43, 8.128, 20.472], [3.902, 1.826, 24.26], [5.398, 9.505, 21.032], [5.63, 0.171, 19.38], [2.146, 5.93, 24.687], [0.399, 3.08, 22.681], [9.149, 8.369, 24.629], [9.252, 6.837, 20.762], [9.119, 5.119, 17.116], [3.993, 2.865, 20.495], [5.654, 0.676, 24.683], [7.304, 1.226, 19.096], [5.328, 8.081, 14.939], [0.387, 4.065, 19.132], [7.453, 2.729, 20.511], [9.35, 1.636, 20.462], [0.397, 5.605, 22.873], [3.897, 7.08, 24.257], [6.581, 8.73, 13.562], [9.15, 9.737, 23.15], [5.548, 5.596, 18.904], [7.45, 7.776, 20.684], [5.629, 1.671, 20.853], [9.256, 5.379, 19.248], [6.04, 4.641, 17.083], [9.147, 5.928, 24.69], [0.398, 1.822, 24.26], [5.651, 9.741, 23.154], [7.809, 3.817, 18.858], [5.649, 5.932, 24.686], [2.219, 9.481, 20.933], [5.628, 6.91, 20.643], [2.23, 4.241, 21.0], [7.402, 0.354, 22.862], [5.649, 3.118, 24.634], [9.15, 3.114, 24.642], [2.148, 9.743, 23.151], [2.146, 8.371, 24.623], [0.398, 8.331, 22.67], [7.4, 7.077, 24.259], [0.398, 0.358, 22.864], [9.149, 4.487, 23.168], [7.409, 3.077, 22.681], [5.645, 8.372, 24.629], [3.861, 9.341, 18.787], [3.9, 8.332, 22.671], [9.04, 9.396, 17.542], [2.054, 5.429, 19.257], [2.073, 6.958, 20.795], [7.514, 6.54, 18.901], [2.32, 0.248, 19.194], [1.575, 1.414, 17.594], [7.404, 8.326, 22.673], [3.898, 5.604, 22.874], [4.056, 1.444, 18.852], [3.903, 0.358, 22.867], [5.649, 4.492, 23.165], [2.151, 3.117, 24.634], [0.425, 9.958, 15.267], [9.115, 4.179, 21.043], [5.689, 4.21, 20.687], [0.397, 7.079, 24.256], [0.486, 9.847, 19.029], [3.855, 8.022, 20.532], [9.148, 0.671, 24.68], [9.148, 9.336, 21.026], [7.401, 5.604, 22.873], [2.146, 4.49, 23.163], [3.901, 3.08, 22.678], [3.752, 4.004, 18.805], [2.276, 9.52, 14.464], [1.964, 4.801, 17.138], [8.606, 1.375, 16.659], [0.417, 6.698, 18.897], [7.697, 3.498, 16.837], [10.41, 0.25, 16.946], [1.732, 6.11, 15.588], [5.634, 6.115, 15.666], [8.343, 4.521, 14.877], [4.737, 1.225, 14.267], [10.129, 6.867, 15.293], [2.558, 8.026, 15.756], [6.593, 0.165, 12.99], [7.849, 9.685, 15.133], [3.243, 4.454, 12.756], [7.324, 3.969, 13.117], [3.678, 5.57, 15.157], [5.495, 7.259, 17.396], [3.652, 0.005, 15.6], [4.289, 8.834, 16.586], [2.895, 3.035, 17.121], [3.668, 2.936, 15.089], [6.26, 10.099, 17.103], [2.102, 1.717, 20.539], [9.666, 8.694, 14.368], [3.748, 6.537, 19.03], [8.857, 10.408, 19.382], [7.391, 8.25, 17.376], [7.169, 9.134, 19.277]]}, "structure_after_r2SCAN": {"cell_angstrom": [10.5, 10.5, 30.0], "elements": "O O O O O Si Si O Si Si Si Si O O O O O O Si O O O Si O Si Si O Si Si O O O O O O Si O O O O Si O O O O Si Si Si O O O Si Si Si O O O O O O O Si O O O Si O O Si Si O O Hf Hf O Hf Hf O Hf O O O O O Hf O O O O Hf O O Hf Hf Hf Hf Hf O Hf O O Hf Hf O O O O O O O O Hf O O Hf O Hf O O O O O Hf O O Hf O O O O O Hf O O O O Hf O Hf O O O Hf O O Sc O O O Sc Sc Sc Sc O Sc O O O O O Sc O O O Sc Sc O O O Sc O Sc Sc O", "tags": "111000101010110100111100010011000101110011101011010100111101110001110000212121122211121111122121111122212111222222222221211111122122211121121222111111111111111111111111111111", "positions_angstrom": [[7.735, 0.314, 10.43], [1.101, 7.826, 9.672], [0.523, 8.686, 12.764], [3.056, 2.138, 5.432], [9.836, 2.84, 7.725], [6.588, 8.017, 8.682], [8.72, 5.767, 15.346], [6.633, 6.939, 7.478], [2.624, 8.228, 9.406], [5.746, 5.693, 6.99], [7.208, 0.418, 15.904], [9.728, 3.36, 6.171], [9.931, 9.55, 10.344], [4.962, 2.308, 12.49], [7.892, 8.933, 8.527], [2.921, 2.162, 10.744], [4.562, 0.267, 6.6], [6.863, 2.815, 7.665], [7.913, 6.705, 11.173], [0.857, 3.161, 12.021], [8.002, 2.249, 12.257], [6.812, 7.266, 10.1], [1.737, 2.535, 6.266], [1.404, 1.349, 7.342], [3.181, 6.99, 6.845], [0.395, 6.422, 10.049], [0.522, 5.616, 8.674], [4.098, 9.515, 7.466], [-0.032, 9.881, 11.816], [3.646, 10.178, 12.923], [2.936, 9.624, 8.618], [5.341, 8.984, 8.355], [10.031, 4.957, 6.296], [1.114, 0.533, 11.918], [1.696, 6.51, 6.444], [1.38, 1.942, 11.122], [3.154, 8.543, 10.886], [5.415, 8.509, 11.852], [3.284, 7.019, 8.48], [5.412, 4.876, 8.351], [4.503, 1.903, 10.991], [0.483, 1.805, 9.81], [7.466, 5.267, 11.673], [1.871, 3.975, 7.034], [5.471, 4.569, 13.89], [6.883, 3.196, 6.07], [3.877, 4.266, 13.997], [1.492, 4.606, 12.421], [3.531, 8.483, 6.343], [0.972, 5.044, 13.857], [0.426, 2.668, 5.31], [4.239, 9.545, 11.538], [5.512, 3.273, 8.465], [0.095, 1.511, 8.298], [9.368, 6.683, 10.47], [8.042, 7.687, 12.544], [1.193, 5.661, 11.23], [7.479, 6.857, 15.378], [6.562, 4.777, 5.941], [6.337, 1.668, 15.296], [9.111, 10.354, 12.642], [8.711, 10.037, 9.367], [9.449, 0.382, 8.2], [4.343, 6.039, 6.265], [8.344, 2.953, 5.462], [7.796, 0.708, 12.026], [5.428, 2.792, 9.994], [4.707, 0.32, 10.649], [0.892, 5.282, 7.136], [4.426, 1.811, 6.223], [4.299, 2.592, 7.646], [5.72, 2.302, 5.375], [7.212, 1.721, 23.896], [0.21, 2.758, 20.31], [1.959, 0.577, 24.315], [0.246, 8.039, 20.103], [3.711, 1.728, 23.895], [5.203, 9.425, 20.684], [5.444, 0.099, 19.044], [1.956, 5.831, 24.323], [0.208, 2.981, 22.317], [8.959, 8.271, 24.265], [9.094, 6.741, 20.412], [8.943, 5.043, 16.788], [3.819, 2.784, 20.161], [5.464, 0.577, 24.319], [7.11, 1.15, 18.764], [5.163, 8.066, 14.704], [0.206, 3.985, 18.79], [7.272, 2.655, 20.155], [9.172, 1.548, 20.101], [0.206, 5.506, 22.508], [3.707, 6.981, 23.893], [6.507, 8.675, 13.414], [8.96, 9.638, 22.786], [5.348, 5.527, 18.573], [7.286, 7.678, 20.326], [5.439, 1.589, 20.512], [9.078, 5.29, 18.889], [5.862, 4.593, 16.775], [8.957, 5.829, 24.326], [0.208, 1.724, 23.896], [5.46, 9.642, 22.79], [7.625, 3.738, 18.514], [5.459, 5.833, 24.322], [2.034, 9.398, 20.585], [5.442, 6.836, 20.294], [2.043, 4.152, 20.653], [7.211, 0.256, 22.498], [5.458, 3.019, 24.27], [8.96, 3.016, 24.278], [1.958, 9.645, 22.787], [1.956, 8.272, 24.259], [0.208, 8.232, 22.306], [7.21, 6.978, 23.895], [0.208, 0.259, 22.5], [8.958, 4.388, 22.804], [7.218, 2.979, 22.317], [5.455, 8.273, 24.265], [3.686, 9.275, 18.466], [3.71, 8.233, 22.307], [8.881, 9.286, 17.245], [1.874, 5.35, 18.932], [1.883, 6.878, 20.458], [7.345, 6.459, 18.571], [2.147, 0.18, 18.881], [1.388, 1.379, 17.328], [7.214, 8.228, 22.309], [3.708, 5.505, 22.51], [3.866, 1.39, 18.503], [3.712, 0.259, 22.503], [5.459, 4.393, 22.8], [1.961, 3.018, 24.27], [0.311, 9.914, 15.035], [8.932, 4.085, 20.689], [5.515, 4.132, 20.378], [0.207, 6.98, 23.892], [0.322, 9.792, 18.684], [3.673, 7.938, 20.183], [8.958, 0.572, 24.316], [8.965, 9.238, 20.666], [7.211, 5.505, 22.509], [1.956, 4.392, 22.799], [3.711, 2.981, 22.313], [3.614, 3.954, 18.5], [2.142, 9.505, 14.22], [1.805, 4.7, 16.872], [8.504, 1.295, 16.471], [0.249, 6.63, 18.53], [7.493, 3.422, 16.489], [10.283, 0.193, 16.694], [1.565, 6.073, 15.409], [5.465, 6.089, 15.387], [8.136, 4.435, 14.578], [4.642, 1.178, 14.152], [9.967, 6.78, 15.024], [2.394, 8.002, 15.5], [6.529, 0.134, 12.89], [7.72, 9.64, 14.951], [3.111, 4.396, 12.579], [7.06, 3.832, 12.853], [3.505, 5.542, 14.953], [5.337, 7.202, 17.123], [3.482, -0.008, 15.431], [4.099, 8.774, 16.345], [2.741, 2.93, 16.86], [3.552, 2.89, 14.884], [6.088, 10.062, 16.828], [1.927, 1.636, 20.221], [9.546, 8.616, 14.187], [3.545, 6.484, 18.674], [8.66, 10.336, 19.037], [7.226, 8.182, 17.063], [6.982, 9.06, 18.954]]}, "run_times": ["melt and quench of 2 cells with the learned potential PET-MAD, 64 runs (174 atoms): 2,165 to 7,647 s each on 4 vCPUs (AMD EPYC, Intel Xeon).", "r²SCAN relaxation, 128 runs (174 atoms): 92 to 1,336 s each on 16 vCPUs (AMD EPYC, Intel Xeon).", "HSE06 single point, 4 runs (174 atoms): 486 to 856 s each on 16 vCPUs (AMD EPYC, Intel Xeon)."]}